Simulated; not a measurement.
{"material": "amorphous Ge₄₈Te₅₂", "family": "infrared chalcogenide glasses", "design": {"base": "Ge", "second": "Te", "second_percent": 52, "third": null, "third_percent": 0, "fourth": null, "fourth_percent": 0}, "nominal_atomic_percent": {"Ge": 48.0, "Te": 52.0}, "method": "One cell of this glass, which learned potentials quenched from the melt and DFT then relaxed. One cell's values scatter about the glass's. The melts were cooled under a load, which was chosen to bring six trial glasses near their measured densities. So fast a quench leaves more disorder than a real glass has, and the composition may really crystallise or unmix. The cells were relaxed in r²SCAN+rVV10 at one k-point, without spin, first by VASP and then more tightly by our DFT code, which moved this cell's atoms by up to 1.08 Å. The density, the neighbours, the spectrum and HSE06's levels are our DFT code's, of the cells as it left them. The moduli, the formation energy and any dielectric constant are VASP's, of the cells as VASP had left them. A cell counts as relaxed if no force is over 0.15 eV/Å. A learned potential proposes how the ions follow a strain or a field, and directions in which it slides are pinned. That can leave one cell's modulus a fifth too high. The moduli are Voigt's averages, an upper bound. Neighbours are counted within 0.4 Å of the sum of their covalent radii but not across four-membered rings, and their means are over the atoms. The mean bond length averages each kind of bond's median. The formation energy is from the elements' crystals and molecules, whose runs had their own cutoff and k-meshes, with no correction. The electrons' responses are plain r²SCAN's. The spectrum is our DFT code's, of independent electrons on a 2×2×2 mesh, with the empty bands raised by HSE06's shift. Tauc's line is fitted where α is 100,000 to 400,000 per cm. The index is at 1550 nm, from that spectrum alone. The index leaves out the defects' absorption, below the Tauc gap or under 0.25 eV in r²SCAN. A nearly gapless cell's index can be a fifth from the others'. In plain r²SCAN this cell's gap is 0.29 eV at Γ, but 0.07 eV on the spectrum's mesh, so a gap at Γ overstates its band gap.", "check_against_measurements": {"summary": "Against measurements on chalcogenide films and glasses, this method's mean error, and its root-mean-square error in a change, were: density 3% low and 4% (32 cases, and 1 with no value); Young's modulus 14% low and 20% (32 cases); index 7% high and 11% (18 cases); dielectric constant κ 4% high and 24% (8 cases, and 2 with no value); Tauc gap 22% low and 29% (27 cases). Over amorphous materials of all sorts, they were 1% high and 2% for 50 bond lengths, and 1% high and 13% for 53 coordination numbers. Between like materials the Tauc gap did no better than predicting no change. There were too few cases to judge dielectric constant κ. No formation energy or thermal conductivity was compared. The check didn't have our DFT code's relaxation, spectra and levels, so the errors with those are untested.", "properties": {"density": {"bar": "met", "least_change_taken_as_resolved": "10%"}, "Young's modulus": {"bar": "missed, with an error in a change of 20%, against a bar of 13% and 44% for predicting no change", "least_change_taken_as_resolved": "22%"}, "refractive index": {"bar": "missed, with an error in a change of 11%, against a bar of 3.5% and 22% for predicting no change", "least_change_taken_as_resolved": "13%"}, "mean bond length": {"bar": "missed, with an error in a change of 2.7% among films, against a bar of 2% and 22% for predicting no change", "least_change_taken_as_resolved": "4%"}, "mean coordination number": {"bar": "missed, with an error in a change of 13% (15% among films), against a bar of 10% and 69% for predicting no change", "least_change_taken_as_resolved": "17%"}}, "failed": {"Tauc gap, between like materials": "an error in a change of 29%, against a bar of 9% and 24% for predicting no change"}}, "atoms_in_the_cell": {"Ge": 48, "Te": 52}, "density_g_per_cm3": 5.664, "youngs_modulus_gpa": null, "mean_coordination": 2.96, "mean_bond_length_angstrom": 2.707, "formation_energy_ev_per_atom": 0.057, "refractive_index": 4.859, "bulk_modulus_gpa": null, "shear_modulus_gpa": null, "hse06_gap_between_levels_at_gamma_ev": 0.417, "failures": ["It gave no response to a field. As VASP had left it, its gap in r²SCAN is under 0.25 eV, which is too narrow for a finite field."], "structure_from_the_learned_potential": {"cubic_cell_side_angstrom": 14.307, "positions_angstrom": {"Ge": [[14.118, 11.495, 5.807], [4.477, 0.081, 10.583], [4.743, 7.967, 3.602], [6.221, 0.37, 3.542], [8.873, 8.117, 10.267], [8.781, 2.473, 6.548], [10.887, 12.804, 7.447], [0.689, 14.101, 13.699], [13.715, 14.054, 8.395], [7.777, 4.957, 11.567], [8.582, 8.127, 3.019], [10.292, 1.038, 3.32], [3.637, 10.857, 11.308], [5.611, 4.082, 8.358], [2.892, 7.19, 9.431], [12.151, 13.562, 2.864], [8.944, 0.575, 1.193], [10.497, 8.05, 13.664], [1.232, 4.663, 12.303], [8.254, 1.022, 13.13], [11.484, 0.281, 11.712], [13.93, 2.043, 14.203], [6.162, 1.744, 11.839], [0.926, 7.987, 4.672], [1.349, 12.75, 1.353], [11.31, 7.629, 9.71], [9.514, 11.419, 13.781], [7.592, 4.561, 3.295], [9.453, 8.928, 6.353], [1.848, 13.04, 5.418], [4.801, 11.812, 7.756], [13.689, 10.545, 13.149], [1.527, 4.039, 7.084], [1.763, 14.186, 3.214], [3.369, 5.087, 11.02], [4.78, 14.07, 0.095], [6.179, 6.746, 0.418], [14.041, 6.678, 12.538], [2.237, 6.777, 1.397], [2.181, 10.038, 13.208], [9.547, 11.86, 3.296], [13.485, 7.756, 7.738], [5.476, 8.024, 6.07], [5.889, 9.615, 8.062], [12.402, 3.751, 9.064], [13.5, 5.084, 2.121], [12.607, 5.782, 6.309], [5.062, 0.523, 5.983]], "Te": [[13.871, 11.221, 2.318], [13.985, 1.397, 2.851], [13.119, 11.352, 8.43], [9.988, 3.523, 4.273], [7.777, 6.81, 5.802], [6.886, 2.449, 1.762], [7.797, 2.683, 9.983], [3.782, 1.294, 2.478], [4.173, 11.784, 5.197], [7.877, 10.596, 4.971], [6.322, 9.147, 1.846], [4.696, 5.558, 2.541], [2.632, 12.12, 9.234], [13.185, 3.191, 6.457], [8.795, 5.896, 1.243], [8.422, 10.176, 8.659], [3.473, 7.677, 13.44], [2.467, 0.867, 6.829], [2.45, 9.192, 2.902], [12.742, 13.885, 5.776], [7.145, 6.337, 9.373], [11.583, 5.994, 11.814], [5.328, 4.221, 12.753], [0.292, 5.587, 9.079], [1.107, 5.46, 4.192], [8.798, 0.056, 5.274], [14.199, 12.763, 11.62], [6.339, 13.885, 8.174], [14.099, 2.653, 11.463], [10.15, 2.731, 12.391], [3.993, 6.062, 7.161], [9.042, 13.327, 11.577], [5.699, 12.324, 11.955], [13.718, 7.469, 0.739], [3.662, 11.699, 0.847], [6.123, 3.078, 5.909], [11.564, 3.179, 0.525], [12.759, 8.886, 4.627], [11.5, 6.457, 3.984], [4.996, 8.768, 10.397], [11.211, 10.151, 12.004], [10.511, 5.601, 7.987], [1.486, 3.947, 0.543], [7.456, 12.737, 1.701], [11.241, 0.799, 8.974], [1.61, 8.913, 6.993], [3.297, 2.952, 9.389], [0.346, 8.819, 11.131], [2.893, 0.943, 12.859], [11.33, 13.448, 0.259], [7.977, 8.594, 12.7], [10.407, 9.768, 1.76]]}}, "structure_relaxed_by_dft": {"cubic_cell_side_angstrom": 14.37, "positions_angstrom": {"Ge": [[14.076, 11.404, 5.949], [4.478, 0.006, 10.805], [4.685, 8.084, 3.674], [5.711, 13.881, 4.063], [8.929, 8.119, 10.203], [8.842, 2.645, 6.537], [10.8, 12.799, 7.532], [0.773, 14.165, 13.774], [13.593, 14.214, 8.371], [7.793, 4.897, 11.566], [8.626, 8.318, 3.022], [10.138, 0.884, 3.308], [3.68, 10.785, 11.292], [5.433, 4.119, 8.485], [2.87, 7.243, 9.362], [11.856, 13.402, 2.899], [8.633, 0.882, 1.276], [10.511, 8.183, 13.561], [1.177, 4.612, 12.347], [8.323, 1.124, 13.162], [11.485, 0.263, 11.621], [14.042, 1.931, 0.381], [6.199, 1.71, 11.867], [0.934, 8.034, 4.661], [1.374, 12.772, 1.347], [11.414, 7.793, 9.711], [9.811, 11.775, 13.873], [7.786, 4.641, 3.172], [9.644, 9.047, 6.33], [1.736, 13.023, 5.394], [4.731, 11.859, 7.687], [13.691, 10.656, 13.192], [1.609, 4.141, 7.422], [1.671, 14.245, 3.222], [3.298, 5.066, 10.975], [4.819, 14.369, 0.445], [6.242, 6.827, 0.494], [14.069, 6.668, 12.649], [2.317, 6.76, 1.445], [2.206, 9.899, 13.22], [9.616, 11.953, 3.033], [13.581, 7.792, 7.735], [5.64, 7.974, 6.078], [5.878, 9.671, 7.979], [12.504, 3.804, 9.378], [13.611, 5.079, 2.096], [12.831, 5.741, 6.356], [5.107, 0.699, 6.199]], "Te": [[14.075, 11.137, 2.414], [13.992, 1.497, 3.042], [13.112, 11.437, 8.546], [10.141, 3.391, 4.158], [7.986, 6.88, 5.752], [6.791, 2.725, 1.571], [7.713, 2.685, 9.915], [3.878, 1.224, 2.808], [4.113, 11.777, 5.05], [8.145, 10.867, 4.966], [6.287, 9.235, 1.872], [4.876, 5.636, 2.695], [2.608, 12.078, 9.24], [13.468, 3.102, 6.82], [9.037, 6.198, 1.311], [8.422, 10.181, 8.546], [3.588, 7.576, 13.522], [2.513, 0.76, 6.81], [2.34, 9.256, 2.792], [12.654, 13.815, 5.805], [7.318, 6.236, 9.322], [11.566, 6.133, 11.843], [5.261, 4.198, 12.659], [0.233, 5.723, 9.288], [1.143, 5.498, 4.167], [8.708, 0.149, 5.436], [0.142, 12.775, 11.678], [6.358, 13.842, 8.191], [14.229, 2.563, 11.372], [10.329, 2.683, 12.356], [3.916, 6.146, 7.038], [9.013, 13.393, 11.696], [5.724, 12.268, 11.942], [13.817, 7.472, 0.786], [3.758, 11.914, 0.891], [6.078, 3.147, 5.984], [11.766, 3.342, 0.436], [12.8, 8.912, 4.618], [11.619, 6.33, 4.024], [5.058, 8.715, 10.28], [11.261, 10.37, 11.957], [10.675, 5.77, 7.965], [1.539, 3.897, 0.541], [7.636, 12.794, 1.356], [11.039, 0.839, 8.945], [1.621, 9.062, 6.976], [3.062, 2.852, 9.444], [0.408, 8.865, 11.291], [2.991, 1.011, 13.079], [11.723, 13.515, 0.225], [8.016, 8.609, 12.601], [10.419, 9.859, 1.626]]}}, "structure_as_vasp_had_left_it": {"cubic_cell_side_angstrom": 14.374, "positions_angstrom": {"Ge": [[14.145, 11.433, 5.911], [4.462, 0.027, 10.612], [4.736, 8.1, 3.649], [6.21, 0.344, 3.599], [8.928, 8.214, 10.361], [8.865, 2.565, 6.606], [10.849, 12.758, 7.568], [0.778, 14.184, 13.703], [13.664, 14.251, 8.335], [7.782, 4.887, 11.711], [8.522, 8.241, 3.02], [10.284, 0.919, 3.385], [3.659, 10.859, 11.247], [5.471, 4.244, 8.449], [2.844, 7.285, 9.353], [12.077, 13.411, 2.843], [9.003, 0.697, 1.169], [10.503, 8.115, 13.753], [1.161, 4.576, 12.348], [8.265, 1.068, 13.144], [11.529, 0.267, 11.623], [13.997, 1.886, 0.327], [6.172, 1.699, 11.798], [0.923, 8.062, 4.687], [1.408, 12.763, 1.234], [11.391, 7.783, 9.783], [9.581, 11.544, 13.904], [7.78, 4.636, 3.329], [9.605, 9.019, 6.404], [1.842, 13.01, 5.392], [4.741, 11.884, 7.642], [13.847, 10.577, 13.27], [1.622, 4.161, 7.328], [1.712, 14.143, 3.171], [3.305, 5.114, 11.039], [4.767, 0.026, 0.317], [6.21, 6.767, 0.467], [14.065, 6.635, 12.646], [2.298, 6.743, 1.464], [2.225, 9.897, 13.17], [9.526, 11.938, 3.281], [13.549, 7.804, 7.768], [5.704, 8.042, 6.07], [5.883, 9.71, 8.016], [12.513, 3.767, 9.363], [13.495, 5.124, 2.18], [12.762, 5.76, 6.394], [5.152, 0.692, 6.021]], "Te": [[13.998, 11.16, 2.146], [13.946, 1.314, 2.987], [13.194, 11.434, 8.503], [10.185, 3.419, 4.283], [8.005, 6.805, 5.96], [6.89, 2.519, 1.881], [7.765, 2.773, 9.951], [3.702, 1.34, 2.583], [4.22, 11.851, 5.06], [7.911, 10.635, 5.004], [6.252, 9.215, 1.747], [4.859, 5.62, 2.716], [2.601, 12.126, 9.172], [13.458, 3.1, 6.789], [8.972, 6.04, 1.295], [8.425, 10.213, 8.634], [3.556, 7.539, 13.521], [2.546, 0.856, 6.677], [2.39, 9.24, 2.82], [12.655, 13.81, 5.809], [7.289, 6.311, 9.517], [11.548, 6.102, 11.897], [5.241, 4.138, 12.733], [0.251, 5.705, 9.251], [1.094, 5.521, 4.18], [8.719, 0.09, 5.382], [0.009, 12.762, 11.691], [6.362, 13.879, 8.121], [14.278, 2.521, 11.273], [10.272, 2.68, 12.324], [3.951, 6.203, 7.022], [9.045, 13.345, 11.698], [5.732, 12.335, 11.831], [13.809, 7.467, 0.787], [3.793, 11.902, 0.77], [6.146, 3.204, 6.01], [11.691, 3.262, 0.389], [12.817, 8.992, 4.671], [11.588, 6.427, 4.059], [5.025, 8.761, 10.31], [11.331, 10.281, 12.175], [10.62, 5.74, 8.035], [1.472, 3.847, 0.535], [7.54, 12.86, 1.577], [11.073, 0.821, 8.945], [1.603, 9.039, 7.03], [3.135, 2.942, 9.4], [0.439, 8.785, 11.234], [2.955, 1.005, 12.912], [11.357, 13.568, 0.27], [8.021, 8.798, 12.769], [10.394, 9.818, 1.807]]}}, "notes_on_the_results": {"why_null": "Values of youngs_modulus_gpa, bulk_modulus_gpa and shear_modulus_gpa that aren't known to be sound are left out."}, "run_times": ["melt and quench on a learned NEP in LAMMPS, and an anneal on PET-MAD-S 1.6, 6 runs (100 atoms): 941 to 1,327 s each on 4 vCPUs (AMD EPYC).", "r²SCAN+rVV10 relaxation in our DFT code, 6 runs (100 atoms): 84 to 244 s each on 8 vCPUs (AMD EPYC).", "r²SCAN optical spectrum and HSE06 levels in our DFT code, 6 runs (100 atoms): 118 to 364 s each on 16 vCPUs (AMD EPYC, Intel Xeon)."]}